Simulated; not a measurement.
{"fragment": "CCCC", "formula": "C4", "face": "Ru(0001)", "about": "Part of a survey of atoms and small clusters of C, B, Si and P, some with N or O, which a precursor or co-reactant might leave in the thermal atomic layer deposition of Ru on itself. The slab was cut from the crystal at rev-vdW-DF2's lattice (a = 2.711, c = 4.276 Å), and is 6.4 Å thick, with its lowest 50% of atoms held. In rev-vdW-DF2's tests of this slab with Cl, CO and an adatom, a finer k-mesh than the energies' moved an energy of adsorption by up to 0.01 eV (0.5%), a wider cell (where the site was the same) by 0.01 eV (0.6%), and more held layers by 0.07 eV (3.3%), where the percentages are of those energies' mean size.", "method": "Plane-wave PAW DFT. rev-vdW-DF2 made the structures and vibrations, from starts that learned potentials proposed, and r²SCAN+rVV10, optB88-vdW and RPBE are single points on those structures. optB88-vdW is close kin to rev-vdW-DF2, so their agreement shows little, and RPBE has no dispersion, so it binds large fragments too weakly. A star marks what is adsorbed. Each fragment is alone in its cell on a clean face, where a film that grows is crowded and rough. Energies are electronic, with no zero-point energy unless they say so. The slab is Ru64, with its lowest 32 atoms held, in a cell of 1.02 nm² by 22.5 Å, with a dipole correction. Its k-mesh is 2×2 shifted for structures and 3×3 shifted for energies, which are extrapolated from a Gaussian smearing of 0.2 eV. Each energy had a search for lower electronic states. rev-vdW-DF2's also tested for a magnet, and the other methods have spin only where it found one. Free molecules and solids were relaxed in rev-vdW-DF2 too, in cells and meshes of their own, and each method has one cutoff for them and the slab. Atoms count as bonded within 1.22 times the sum of their covalent radii plus 0.1 Å, and hollows of different stacking aren't told apart. Wavenumbers are with the slab held still, so by the reduced mass the stretch of a bond to one of its atoms is too low, by up to about half where that atom is much the lighter.", "search": "The learned potential PET-MAD relaxed 112 starts, which were made by docking it at random sites. It then tried 64 changes to the lowest. Another learned potential relaxed 144 more starts. DFT relaxed 5 of the proposed structures.", "known_errors": ["Against 9 binding energies of H, O and small molecules on Ru, Rh and Ir, derived from measurements, the mean absolute error was 0.33 eV (29% of the mean size) in rev-vdW-DF2, 0.49 (43%) in r²SCAN+rVV10, 0.33 (29%) in optB88-vdW and 0.29 (25%) in RPBE. In rev-vdW-DF2, all of them were too strong. RPBE's error is mostly that of NH₃ and two alkanes, which it binds too weakly or not at all. In rev-vdW-DF2, 7 differences between them of over 0.2 eV (0.61 on average) were 25% off, and 100% had the right sign. So rev-vdW-DF2 missed our pass mark (0.2 eV and 25%, with differences under 50% off and 85% right in sign). Trends between faces are barely tested. No measured case had a halogen, a precursor or a large ligand, or was on Mo or a compound.", "No measured case had B, Si, P, a bare cluster or a C–C scission, and the error in an energy of formation grows with each atom.", "A random 75 early fragments were searched again, about three times as hard and from another seed. In rev-vdW-DF2 that found a state over 0.1 eV lower (3% of a mean formation energy) in 6 of them, by at most 0.8 eV. The larger ones among them had had about 50 to 65 starts on PET-MAD, where later ones have 112."], "first_starts_that_became_something_else_on_PET-MAD": {"[C]1[C]2[C][C]12*": 1}, "formation_energy_eV": {"reaction": "4 CH4(g) → CCCC* + 8 H2(g)", "rev-vdW-DF2": 6.1, "r²SCAN+rVV10": 6.65, "optB88-vdW": 6.26, "RPBE": 7.39, "range": "1.29 eV, 20% of their mean size (0.55 eV without RPBE)", "signs": "agree"}, "formation_energy_per_atom_eV": {"rev-vdW-DF2": 1.53, "r²SCAN+rVV10": 1.66, "optB88-vdW": 1.57, "RPBE": 1.85}, "in_rev-vdW-DF2": {"bonded": "C to 3 Ru (×2); C to 2 Ru (×2)", "bonds_to_the_slab_Å": {"C1–Ru(s)": [2.04, 2.08, 2.13], "C2–Ru(s)": [2.16, 2.54], "C3–Ru(s)": [2.14, 2.49], "C4–Ru(s)": [2.06, 2.12, 2.16]}, "own_bonds_Å": {"C1–C2": 1.37, "C2–C3": 1.35, "C3–C4": 1.37}, "bader_charge_e": -1.23, "bader_charges_e": {"C1": -0.36, "C2": -0.25, "C3": -0.28, "C4": -0.34}, "work_function_eV": {"clean": 5.3, "with_it": 5.28}, "d_band_centre_of_the_bonded_atoms_when_clean_eV": -1.46, "largest_move_of_a_slab_atom_Å": 0.15, "wavenumbers_cm-1": "176 186 220 343 377 400 410 449 469 854 1310 1611", "poses_and_their_eV_above_it_on_the_structures_mesh": [["C to 3 Ru (×2); C to 2 Ru (×2)", 0.0], ["C to 3 Ru (×2); C to 2 Ru (×2)", 0.02], ["C to 3 Ru (×2); C to 2 Ru (×2)", 0.15]], "structure_Å": "C1 0.00 0.00 1.37; C2 -0.90 0.93 1.80; C3 -1.64 2.07 1.75; C4 -2.52 3.07 1.46; Ru(s) -1.37 -0.85 0.06; Ru(s) 1.42 -0.79 0.13; Ru(s) 0.08 1.63 0.01; Ru(s) -2.72 1.49 0.00; Ru(s) -3.95 3.89 0.14; Ru(s) -1.29 3.98 0.08"}, "run_times": ["a search for a fragment's poses with the learned potential PET-MAD (68 atoms): 303 s on 16 vCPUs (Intel Xeon).", "relaxations with a learned potential, and not DFT (68 atoms): 14 s on one shared H100.", "rev-vdW-DF2 relaxation of a slab, 6 runs (64 to 68 atoms): 29 to 202 s each on 16 vCPUs (AMD EPYC, Intel Xeon).", "rev-vdW-DF2 single point on a slab, with a search for lower electronic states, 3 runs (64 to 68 atoms): 16 to 310 s each on 16 vCPUs (AMD EPYC).", "r²SCAN+rVV10 single point on a slab, with a search for lower electronic states, 2 runs (64 to 68 atoms): 130 to 402 s each on 16 vCPUs (AMD EPYC, Intel Xeon).", "optB88-vdW single point on a slab, with a search for lower electronic states, 2 runs (64 to 68 atoms): 32 to 290 s each on 16 vCPUs (AMD EPYC, Intel Xeon).", "RPBE single point on a slab, with a search for lower electronic states, 2 runs (64 to 68 atoms): 24 to 80 s each on 16 vCPUs (AMD EPYC, Intel Xeon).", "rev-vdW-DF2 force constants of an adsorbate by finite differences in the DFT code (68 atoms): 347 s on 16 vCPUs (AMD EPYC)."]}